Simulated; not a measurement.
{"formula": "Cu3SbSe3", "space_group": "Pnma", "property": "refractive index and optical absorption", "method": {"name": "r²SCAN by independent particles, moved to HSE06's gap, without excitons, local fields, phonons or spin–orbit coupling", "program": "dft", "known_error": "In our tests on 54 crystals with direct gaps over 1.2 eV, it missed the refractive index measured below the gap by 3% on average, while Abbe numbers were about a quarter too high, and absorption near the edge was often only half the measured."}, "notes": ["Local fields, which are strong in a molecule or a molecular ion, would lower the index most along its bonds, and can halve the birefringence. If p, d or f levels of Sb form a band edge, spin–orbit coupling mixes them, which can brighten a weak or forbidden transition, though not one that parity forbids, and can shrink the spread between polarisations.", "The onsets share the error of HSE06's gap. In our tests on 80 compounds of Cu or Ag, HSE06 missed the measured gap by 0.35 eV on average, and was usually too narrow.", "Coordinates of k are in the reciprocal axes of the conventional cell.", "The remaining notes are on the crystal's structure and ground state.", "r²SCAN puts Cu's and Ag's filled d levels too high, so such a compound's gap is typically 0.6 to 1.1 eV too narrow, and can close."], "caution": "Some of these results are doubtful; see the notes after them.", "values": {"refractive_index_at_long_wavelengths": 3.3, "electronic_permittivity": 10.9, "refractive_index_at_589_nm": 4.29, "refractive_index_at_589_nm_by_polarisation": {"along a": 3.97, "along b": 4.29, "along c": 4.6}, "birefringence_at_long_wavelengths": 0.245, "birefringence_at_589_nm": 0.625, "abbe_number": null, "onset_of_direct_absorption_at_1_per_μm_eV": 1.79, "onset_above_band_gap_eV": 0.47, "onset_of_direct_absorption_at_10_per_μm_eV": 2.11, "direct_absorption_at_589_nm_per_μm": 9.8, "efficiency_of_an_ideal_solar_cell_0.5_μm_thick_by_direct_absorption_percent": 19.1}, "structure": {"cell": {"a": 8.017, "b": 10.604, "c": 6.829}, "sites": [["Cu", "4c", 0.209, 0.25, 0.0532], ["Cu", "8d", 0.1034, 0.0508, 0.2269], ["Sb", "4c", 0.2472, 0.25, 0.6165], ["Se", "4c", 0.0089, 0.25, 0.3555], ["Se", "8d", 0.1576, 0.0598, 0.8449]], "relaxed_in": "r²SCAN", "starting_structure": "a measured one from the Crystallography Open Database"}, "measured": ["The measured optical gap is about 0.95 eV, from a Tauc plot for an indirect gap, at room temperature, by optical absorption, on a powder, taken here to be of the form with space group Pnma (Wei et al., RSC Advances, 2015).", "A measured optical gap includes the effect of vibrations, which usually narrow it, by as much as 1 eV in the widest gaps. The exciton's binding lowers it too, and only some calculations include that. It can lie above a calculated one where the gap is indirect or forbidden, or where it is read from a Tauc plot, which depends on the kind of transition that is assumed."], "ground_state": {"method": "r²SCAN", "program": "dft", "energy_above_hull_meV_per_atom": 31, "magnetic_order": "none"}, "notes_on_the_results": {"notes": ["Every transition is moved up by 0.63 eV, which makes the least direct gap 1.52 eV, as in HSE06. The band gap in HSE06 is 1.32 eV, and without phonons nothing is absorbed between the two.", "The transition across r²SCAN's least direct gap, at a point near k = (0.16, 0, 0), is forbidden or nearly so: its Kane energy 2|p|²/m is under 0.01 eV. The first transition at that point whose mean Kane energy is 1 eV or more lies 0.75 eV higher.", "Some polarisation reaches 1 per μm at 1.77 eV, and at 1.91 eV all of them do, a spread of 0.14 eV. By axis, it is first reached at 1.77 eV along a, 1.78 eV along b and 1.91 eV along c.", "Up to 9 eV, the mean ε₂, smoothed, has peaks of 16 at 3.2 eV and 9.4 at 5.9 eV.", "Light of 589 nm lies above the direct gap, so the index there is the real part of a complex one, which we haven't tested and which can change fast with the wavelength. The mean index rises by 0.2531 from 656 to 486 nm, for an Abbe number of 13.0, which doesn't count, since the crystal absorbs at or near those wavelengths.", "Sunlight (AM1.5G) offers 35.5 mA/cm² above the band gap of 1.32 eV, of which a film 500 nm thick on a mirror, with no reflection at its front, absorbs 20.7 by direct transitions. With only the radiative loss of a perfect absorber with that gap, a film's efficiency would be 19.1%.", "Spin–orbit coupling, which is left out, narrows the least direct gap by 0.05 eV, and may move the onsets by as much."]}, "run_times": {"this_property": ["HSE06 single point with band energies (28 atoms, 36 k-points, bands at 8 k-points): 1.9 min on 32 vCPUs (AMD EPYC).", "r²SCAN single point with independent-particle optics, 2 runs (28 atoms, 72 k-points): 44 s (1 k-point for the optics, 40 empty bands) and 18 min (111 empty bands) on 16 vCPUs (AMD EPYC).", "Together these used 6.0 vCPU-hours."]}}